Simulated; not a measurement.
{"material": "amorphous Si₉₂Zr₈ oxide", "nominal_atomic_percent": {"O": 66.67, "Si": 30.67, "Zr": 2.67}, "how_its_cells_were_made": "The learned potential PET-MAD-S 1.6 cooled 6 melts of about 100 atoms (starting temperature 4200 to 4500 K) at 92 to 99 K/ps, with its pressure corrected to DFT's, to 45% of their starting temperature, and then to 300 K in a few ps. VASP, in r²SCAN+rVV10 without spin, then relaxed each glass's atoms and volume at 0 K. Springs kept the hot anions from pairing. So fast a quench leaves more disorder than a real glass has, and the composition may really crystallise or unmix.", "cell": "Number 2 of 6. One cell's values scatter about the glass's.", "atoms_in_the_cell": {"O": 66, "Si": 31, "Zr": 2}, "structure": {"method": "A learned potential's quench, last relaxed in r²SCAN+rVV10 by our DFT code.", "cubic_cell_side_angstrom": 11.384, "positions_angstrom": {"O": [[3.06, 10.12, 4.58], [0.37, 10.55, 1.02], [7.28, 2.44, 8.03], [9.34, 5.51, 2.76], [2.29, 7.05, 9.01], [4.79, 2.72, 8.96], [9.0, 9.15, 1.01], [1.4, 3.96, 3.77], [10.36, 10.97, 10.28], [2.62, 2.63, 10.41], [5.07, 8.96, 3.03], [2.38, 5.42, 1.88], [7.93, 10.14, 10.07], [8.66, 8.69, 6.45], [5.82, 6.38, 3.2], [4.75, 11.24, 0.2], [11.38, 2.53, 10.19], [1.44, 7.18, 0.14], [0.36, 0.76, 6.97], [4.86, 6.15, 8.79], [0.65, 4.71, 11.37], [3.75, 5.01, 4.11], [5.55, 2.24, 4.12], [9.4, 4.13, 10.97], [1.01, 1.71, 1.11], [2.87, 9.16, 2.06], [3.25, 5.46, 10.83], [9.37, 11.22, 7.87], [3.15, 7.57, 4.31], [1.47, 0.32, 10.33], [3.46, 8.68, 10.63], [8.47, 6.51, 5.02], [7.7, 3.06, 5.48], [8.86, 4.51, 7.27], [10.92, 5.5, 4.87], [2.88, 4.47, 8.47], [8.6, 6.01, 9.37], [1.25, 0.15, 3.3], [6.15, 4.52, 7.03], [10.91, 4.83, 8.94], [3.81, 0.66, 3.09], [9.92, 0.24, 5.25], [10.15, 7.84, 3.39], [9.76, 8.84, 8.87], [8.87, 10.12, 3.45], [7.32, 3.64, 2.91], [7.29, 11.22, 0.95], [4.45, 6.39, 6.25], [2.39, 1.27, 5.33], [10.26, 6.84, 7.37], [6.36, 8.84, 0.42], [7.96, 1.18, 3.73], [0.74, 3.29, 6.15], [3.6, 3.13, 2.39], [5.67, 1.84, 1.54], [0.92, 9.19, 10.05], [7.65, 7.91, 2.72], [1.92, 5.68, 5.77], [10.29, 0.79, 2.6], [11.02, 9.56, 6.68], [7.46, 5.76, 0.41], [6.86, 6.96, 7.2], [6.5, 8.29, 5.03], [2.46, 2.04, 7.8], [6.88, 4.05, 9.99], [6.56, 1.48, 10.43]], "Si": [[0.44, 10.54, 10.78], [9.66, 5.57, 8.21], [3.34, 5.82, 9.24], [9.04, 8.77, 2.61], [10.92, 4.07, 10.38], [1.29, 1.83, 10.88], [0.38, 0.47, 1.99], [3.43, 8.94, 3.53], [4.66, 1.99, 2.79], [2.62, 0.24, 4.12], [8.08, 4.99, 10.53], [6.21, 7.9, 3.51], [9.81, 6.34, 4.04], [7.15, 2.53, 4.06], [1.46, 1.86, 6.54], [6.36, 2.66, 9.35], [10.01, 8.44, 7.33], [9.28, 0.27, 3.76], [3.2, 2.94, 8.91], [10.51, 11.15, 6.67], [9.3, 10.34, 9.25], [1.91, 5.65, 0.37], [2.02, 8.05, 10.29], [7.52, 3.64, 6.96], [7.67, 9.78, 0.26], [7.64, 7.59, 5.94], [3.33, 6.19, 5.13], [0.86, 4.59, 5.17], [6.07, 0.77, 0.41], [2.78, 4.35, 3.01], [5.57, 5.99, 7.34]], "Zr": [[7.43, 5.48, 2.33], [4.46, 9.39, 0.75]]}}, "density": {"method": "The volume that VASP's r²SCAN+rVV10 gave after the learned potential's quench.", "known_error": "It was 4% from the measured density (root mean square) in 45 oxide glasses and dense films.", "g_per_cm3": 2.37}, "thermal_conductivity": {"method": "Calculated by the harmonic theory of Allen and Feldman, in r²SCAN+rVV10 without spin, by our plane-wave PAW DFT code. That relaxed the cell's atoms again at its volume, to 0.003 eV/Å, and found its force constants by perturbation theory, at 500 eV and Γ. They were interpolated to 4×4×4 wavevectors, with the long-ranged forces of the Born charges. A mode's diffusivity sums its couplings to the others by the heat flux, and we gave that sum's delta function a Gaussian's standard deviation of 1.5 meV, which is four spacings of the lower half of the modes. The modes have Bose–Einstein statistics, and the structure is frozen at every temperature. Anharmonicity, the long free paths of sound waves, any electrons' heat and a film's interfaces are left out.", "known_error": "It usually reads low, and it failed its check on films. For about 55 bulk oxide glasses at room temperature, it gave a median 0.8 of the measured value, and 0.65 to 1.1 for eight in ten. About a quarter of those were measured as diffusivities, which we multiplied by our own heat capacities. For 19 oxide and nitride films the median was 0.8 too, but that range was 0.5 to 1.6, and it predicted the changes between one laboratory's films no better than assuming none. In–Zn and In–Ga–Zn oxides read 0.45 to 0.75, and no oxide of Hf or Zr could be checked. Other temperatures are nearly unchecked, and the cold values can be much lower still, as Si₃N₄'s was at 100 K.", "at_300_k_w_per_m_k": 0.907, "along_x_y_and_z_at_300_k_w_per_m_k": [0.914, 0.899, 0.909], "by_temperature_w_per_m_k": {"100 K": 0.465, "150 K": 0.637, "200 K": 0.756, "250 K": 0.842, "300 K": 0.907, "400 K": 0.998, "500 K": 1.06, "600 K": 1.09}}, "dielectric_response": {"method": "Perturbation theory in r²SCAN+rVV10 by our DFT code, on a shifted 2×2×2 mesh, with the ions' part from the harmonic modes at Γ. One soft mode can dominate that part in a cell.", "known_error": "These weren't themselves checked against measurements. In 356 oxide cells both constants were a median 2% above those of a method in VASP, whose static constant erred by about 25% against measured oxides. That one was 1.6 to 1.8 times too high for five of nine films with much La or Zr, and only 0.4 to 0.6 of the four highest measured constants, those of Nb₂O₅, SrTa₂O₆, LaLuO₃ and a bismuth borate.", "electronic_dielectric_constant": 2.23, "static_dielectric_constant": 4.02, "mean_born_charges_e": {"O": -1.63, "Si": 3.23, "Zr": 3.86}}, "run_times": ["r²SCAN+rVV10 relaxation, perturbation theory with a field and Allen–Feldman sums in our DFT code (99 atoms): 440 s on 16 vCPUs (AMD EPYC)."]}